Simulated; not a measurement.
{"material": "amorphous SiO₂/largely crystalline HfO₂ with an oxide layer of 75% La and 25% Mg", "family": "dipole layers between amorphous silica and largely crystalline hafnia", "design": {"dopant": "La", "codopant": "Mg", "share": 25}, "added_cations_1e14_per_cm2": {"La": 5.44, "Mg": 1.81}, "method": "Learned potentials made this structure. NEP89 quenched the two films, and PET-MAD relaxed them, and then, with every mass set to 25 u, melted the middle of the stack at 5000 K, held it at 3200 K for 4.5 ps, cooled it to 1400 K in 9 ps and then to 100 K, and relaxed it. r²SCAN at 500 eV (PAW, Γ point, dipole correction) then relaxed it for up to 12 steps, towards 0.12 eV/Å. Atoms tagged 0 stayed where the potentials put them, and those tagged 2 moved as one body. The undoped stacks' and crystalline oxides' values were calculated beforehand in the DFT code, with the same PAW files. A threshold shift is the vacuum step of a blank, which is the same stack with a layer of HfO₂, less this stack's.", "check_against_measurements": "This method missed its check: for six elements, differences between mean shifts were 0.32 V off, where 0.25 was allowed and predicting no change gives 0.44. That supports a large change's direction, and not its size. The other quantities are unchecked.", "limits": "There is no silicon channel, gate metal or fixed charge, and the layer was put at the interface by hand. The potentials have no explicit long-range electrostatics. PET-MAD's energies favour large dipoles more than r²SCAN's do, so it probably exaggerates differences between layers. The slab's free faces can set its gap. The melt's height is fixed by an assumed volume for each oxide, which the added thickness mostly repeats.", "note": "This is one small glass. Its step scatters from glass to glass by 0.6 to 1.2 V, depending on the layer, so only the mean of many is a prediction. A state's shares are as the DFT code divides it among the atoms, and another division would give other shares.", "zero_of_the_shifts": "The blank only adds HfO₂ to HfO₂, which should shift nothing, yet its vacuum step lies 0.26 ± 0.05 V from that of the stack with no layer, for an unknown cause. So the zero of these shifts is unsure by about that much, and those from the blank were mostly more negative than the measured ones.", "threshold_shift_of_all_cells_V": {"mean": -0.544, "standard_error": 0.069, "cells": 126, "mean_from_the_stack_with_no_layer": -0.279}, "r2SCAN": {"vacuum_step_hafnia_less_silica_eV": -2.113, "slab_gap_eV": 4.008, "highest_filled_state_shares": {"O": 0.94, "Si": 0.01, "Hf": 0.03, "Mg": 0.01, "La": 0.02}, "lowest_empty_state_shares": {"O": 0.39, "Si": 0.0, "Hf": 0.57, "Mg": 0.0, "La": 0.04}, "threshold_shift_V": 0.255, "largest_force_left_eV_per_angstrom": 0.089, "dopants": {"La": {"effective_coordination_number": 5.15, "oxygen_bond_angstrom": 2.435, "share_of_its_oxygens_on_Si": 0.37, "share_of_its_oxygens_on_Hf": 0.74}, "Mg": {"effective_coordination_number": 4.25, "oxygen_bond_angstrom": 2.044, "share_of_its_oxygens_on_Si": 0.38, "share_of_its_oxygens_on_Hf": 0.75}}, "Si_O_Si_bridges": 41, "oxygens_on_one_Si": 14, "O_O_bonds": 0}, "structure_from_the_learned_potentials": {"cell_angstrom": [10.5, 10.5, 29.0], "elements": "O O Si O Si O O O O O Si Si O O O O O O O Si O O Si O O O O O Si O O O O Si O Si O Si O O Si O O O Si O O O Si O Si Si Si Si Si O O O O O O O O O Si Si Si Si O Si O Si Hf O O O Hf Hf O O O O O O Hf Hf O O O O O O O O O O O O O O O Hf Hf O O Hf Hf O O Hf Hf O O O Hf O O Hf Hf Hf O Hf O O O O O Hf O O Hf Hf O Hf O O O O Hf Hf O O Hf Hf Mg O O O O La O O O O O O Mg La La La O La La", "tags": "0001001101111000001110110011010100000101011001001011111111001111100000001122122121212221211112212222221121111222212211221121211222112111121211121111111111111111111", "positions_angstrom": [[3.497, 2.172, 6.224], [4.709, 10.22, 8.551], [0.591, 2.062, 8.586], [7.406, 2.566, 9.119], [2.102, 1.363, 6.234], [1.678, 7.81, 5.127], [2.975, 3.205, 11.161], [3.197, 7.204, 18.483], [9.574, 1.588, 8.243], [8.328, 0.665, 10.604], [6.895, 3.984, 9.688], [0.45, 6.985, 11.871], [5.544, 3.869, 10.623], [1.025, 2.388, 5.569], [9.637, 4.157, 6.317], [4.038, 8.484, 5.779], [7.383, 0.137, 8.194], [5.687, 0.768, 6.384], [1.685, 5.938, 12.096], [4.074, 4.365, 11.059], [9.724, 6.529, 12.884], [10.448, 8.305, 8.86], [4.575, 0.999, 9.508], [5.245, 7.539, 10.588], [1.365, 6.654, 7.507], [8.922, 6.267, 7.938], [7.941, 7.587, 10.051], [2.444, 7.832, 9.77], [2.509, 8.99, 5.885], [6.998, 6.865, 12.594], [2.26, 10.498, 5.359], [3.138, 0.858, 10.175], [4.19, 7.248, 8.155], [8.236, 1.189, 9.062], [9.948, 6.637, 5.592], [6.011, 10.142, 7.526], [7.526, 5.428, 5.898], [3.92, 7.078, 9.714], [5.747, 3.474, 6.299], [5.939, 2.104, 15.114], [4.978, 2.168, 6.839], [8.06, 4.532, 10.65], [10.28, 6.432, 10.45], [4.911, 2.234, 8.482], [9.001, 5.64, 6.446], [8.626, 2.436, 14.316], [5.216, 6.1, 6.259], [1.629, 1.094, 7.783], [2.184, 1.777, 11.115], [0.963, 3.523, 7.946], [2.771, 5.76, 13.315], [9.336, 7.124, 9.293], [7.031, 2.418, 13.94], [4.481, 6.79, 19.34], [6.773, 7.746, 11.224], [3.636, 5.524, 10.032], [4.11, 5.011, 12.575], [0.824, 2.058, 10.202], [6.573, 4.87, 8.352], [2.074, 9.091, 7.437], [5.68, 0.918, 10.669], [6.95, 1.195, 12.852], [1.934, 1.047, 12.505], [6.879, 3.912, 13.319], [6.961, 0.379, 11.475], [6.244, 4.941, 6.745], [4.938, 7.596, 6.787], [1.471, 7.997, 8.432], [6.199, 8.6, 7.059], [1.042, 6.544, 5.908], [1.518, 5.007, 5.624], [0.704, 3.779, 6.344], [9.844, 6.261, 19.38], [4.526, 0.075, 20.246], [6.275, 6.508, 22.058], [9.775, 3.985, 21.868], [6.454, 4.271, 19.595], [8.025, 5.392, 22.35], [8.021, 9.272, 23.804], [8.45, 7.879, 19.61], [6.275, 3.983, 21.866], [3.273, 4.372, 17.762], [2.775, 6.507, 22.06], [7.506, 2.591, 19.61], [4.524, 5.393, 22.35], [1.023, 0.145, 22.336], [8.028, 6.833, 23.87], [6.327, 4.344, 17.605], [9.774, 1.264, 22.05], [1.166, 10.38, 15.617], [8.082, 5.307, 20.245], [5.945, 6.907, 18.647], [9.966, 10.043, 17.839], [4.522, 9.273, 23.808], [4.525, 6.832, 23.873], [4.792, 2.882, 19.787], [6.272, 9.236, 21.855], [4.523, 4.019, 23.819], [9.775, 6.51, 22.048], [4.522, 1.577, 23.865], [9.775, 9.239, 21.853], [6.275, 7.982, 23.441], [4.697, 3.449, 16.554], [4.488, 5.362, 20.146], [2.775, 9.233, 21.854], [8.5, 7.196, 14.414], [1.807, 1.164, 17.225], [7.337, 10.131, 15.554], [7.861, 10.408, 20.165], [1.023, 5.393, 22.349], [9.775, 7.98, 23.435], [1.025, 4.019, 23.821], [1.024, 1.576, 23.867], [10.256, 6.968, 17.56], [2.775, 7.982, 23.441], [2.774, 1.26, 22.049], [6.838, 6.688, 15.392], [5.978, 1.174, 19.418], [9.774, 2.726, 23.448], [6.274, 2.726, 23.447], [5.569, 1.714, 17.581], [2.552, 8.947, 19.75], [8.023, 4.019, 23.823], [0.142, 2.255, 16.975], [2.773, 3.983, 21.865], [4.32, 9.492, 15.398], [9.369, 4.694, 18.082], [4.523, 0.144, 22.334], [1.02, 6.832, 23.87], [6.274, 1.26, 22.052], [9.784, 9.472, 19.718], [5.658, 0.197, 16.205], [8.024, 1.577, 23.869], [2.933, 3.762, 19.63], [0.738, 7.934, 19.77], [2.253, 9.744, 17.943], [0.949, 4.991, 20.027], [1.023, 9.272, 23.807], [0.667, 8.584, 16.737], [8.024, 0.146, 22.335], [6.111, 9.81, 18.201], [3.269, 1.978, 16.271], [6.532, 8.654, 19.758], [2.774, 2.726, 23.444], [5.795, 5.512, 13.69], [1.022, 10.426, 20.269], [6.858, 9.296, 11.743], [1.82, 2.271, 19.059], [4.747, 4.931, 15.298], [9.345, 0.613, 15.604], [9.703, 8.535, 15.268], [0.888, 8.465, 12.271], [4.533, 8.04, 20.361], [1.978, 4.885, 14.405], [3.471, 7.156, 13.779], [9.174, 5.482, 15.196], [7.796, 5.307, 16.664], [4.298, 7.207, 16.06], [9.113, 4.279, 12.546], [2.338, 9.555, 13.66], [1.918, 7.315, 15.967], [0.819, 5.079, 16.307], [9.908, 2.904, 19.398]]}, "structure_after_r2SCAN": {"cell_angstrom": [10.5, 10.5, 29.0], "elements": "O O Si O Si O O O O O Si Si O O O O O O O Si O O Si O O O O O Si O O O O Si O Si O Si O O Si O O O Si O O O Si O Si Si Si Si Si O O O O O O O O O Si Si Si Si O Si O Si Hf O O O Hf Hf O O O O O O Hf Hf O O O O O O O O O O O O O O O Hf Hf O O Hf Hf O O Hf Hf O O O Hf O O Hf Hf Hf O Hf O O O O O Hf O O Hf Hf O Hf O O O O Hf Hf O O Hf Hf Mg O O O O La O O O O O O Mg La La La O La La", "tags": "0001001101111000001110110011010100000101011001001011111111001111100000001122122121212221211112212222221121111222212211221121211222112111121211121111111111111111111", "positions_angstrom": [[3.497, 2.172, 6.224], [4.709, 10.22, 8.551], [0.591, 2.062, 8.586], [7.406, 2.56, 9.162], [2.102, 1.363, 6.234], [1.678, 7.81, 5.127], [2.941, 3.233, 11.068], [2.854, 7.29, 18.308], [9.574, 1.588, 8.243], [8.348, 0.629, 10.586], [6.879, 3.99, 9.682], [0.42, 7.076, 11.789], [5.52, 3.859, 10.591], [1.025, 2.388, 5.569], [9.637, 4.157, 6.317], [4.038, 8.484, 5.779], [7.383, 0.137, 8.194], [5.687, 0.768, 6.384], [1.626, 6.006, 12.025], [4.052, 4.374, 10.991], [9.698, 6.726, 12.83], [10.448, 8.305, 8.86], [4.57, 1.0, 9.505], [5.22, 7.592, 10.578], [1.365, 6.654, 7.507], [8.922, 6.267, 7.938], [7.92, 7.659, 9.995], [2.441, 7.846, 9.765], [2.509, 8.99, 5.885], [6.992, 6.898, 12.507], [2.26, 10.498, 5.359], [3.141, 0.852, 10.191], [4.19, 7.248, 8.155], [8.236, 1.189, 9.062], [9.948, 6.637, 5.592], [6.011, 10.142, 7.526], [7.526, 5.428, 5.898], [3.909, 7.099, 9.702], [5.747, 3.474, 6.299], [5.692, 2.228, 14.871], [4.978, 2.168, 6.839], [8.031, 4.614, 10.596], [10.227, 6.43, 10.423], [4.911, 2.234, 8.482], [9.001, 5.64, 6.446], [8.432, 2.687, 14.366], [5.216, 6.1, 6.259], [1.629, 1.094, 7.783], [2.174, 1.803, 11.085], [0.963, 3.523, 7.946], [2.722, 5.793, 13.217], [9.317, 7.146, 9.265], [6.89, 2.57, 13.818], [4.179, 6.914, 19.116], [6.76, 7.803, 11.159], [3.639, 5.541, 9.974], [4.044, 5.029, 12.495], [0.812, 2.038, 10.189], [6.573, 4.87, 8.352], [2.074, 9.091, 7.437], [5.672, 0.915, 10.672], [7.028, 1.282, 12.795], [1.906, 1.153, 12.504], [6.736, 4.027, 13.149], [6.976, 0.406, 11.455], [6.244, 4.941, 6.745], [4.938, 7.596, 6.787], [1.471, 7.997, 8.432], [6.199, 8.6, 7.059], [1.042, 6.544, 5.908], [1.518, 5.007, 5.624], [0.704, 3.779, 6.344], [9.574, 6.381, 19.129], [4.263, 0.204, 19.993], [5.999, 6.636, 21.801], [9.499, 4.113, 21.611], [6.21, 4.378, 19.364], [7.749, 5.521, 22.093], [7.744, 9.4, 23.547], [8.166, 8.005, 19.316], [5.999, 4.112, 21.609], [3.029, 4.483, 17.506], [2.498, 6.635, 21.803], [7.277, 2.717, 19.402], [4.248, 5.522, 22.093], [0.747, 0.273, 22.079], [7.752, 6.961, 23.613], [6.114, 4.48, 17.39], [9.498, 1.392, 21.793], [1.006, 10.501, 15.426], [7.793, 5.471, 19.996], [5.598, 7.071, 18.344], [9.744, 10.186, 17.603], [4.246, 9.401, 23.551], [4.248, 6.96, 23.616], [4.543, 3.006, 19.524], [5.996, 9.364, 21.598], [4.246, 4.147, 23.562], [9.498, 6.638, 21.791], [4.246, 1.705, 23.608], [9.499, 9.367, 21.596], [5.999, 8.11, 23.184], [4.516, 3.555, 16.355], [4.235, 5.485, 19.906], [2.498, 9.362, 21.597], [8.345, 7.336, 14.262], [1.622, 1.264, 17.014], [7.15, 10.276, 15.399], [7.586, 10.531, 19.911], [0.747, 5.521, 22.092], [9.499, 8.109, 23.178], [0.749, 4.147, 23.564], [0.748, 1.704, 23.61], [10.058, 7.079, 17.321], [2.498, 8.11, 23.184], [2.497, 1.388, 21.792], [6.687, 6.804, 15.244], [5.748, 1.297, 19.194], [9.498, 2.854, 23.191], [5.998, 2.854, 23.19], [5.498, 1.882, 17.355], [2.274, 9.051, 19.526], [7.747, 4.147, 23.566], [-0.033, 2.38, 16.768], [2.496, 4.111, 21.608], [4.177, 9.564, 15.205], [9.111, 4.812, 17.844], [4.246, 0.272, 22.077], [0.743, 6.96, 23.613], [5.998, 1.388, 21.795], [9.501, 9.593, 19.456], [5.459, 0.34, 15.996], [7.748, 1.705, 23.612], [2.686, 3.884, 19.384], [0.445, 8.063, 19.535], [2.032, 9.851, 17.733], [0.689, 5.101, 19.761], [0.747, 9.4, 23.55], [0.492, 8.702, 16.528], [7.748, 0.275, 22.078], [5.818, 9.931, 17.963], [3.168, 1.99, 16.133], [6.252, 8.767, 19.493], [2.498, 2.854, 23.187], [5.699, 5.633, 13.568], [0.734, 10.555, 20.018], [6.851, 9.326, 11.763], [1.61, 2.377, 18.846], [4.621, 5.053, 15.137], [9.186, 0.718, 15.353], [9.525, 8.701, 15.074], [0.877, 8.569, 12.076], [4.264, 8.152, 20.145], [1.909, 4.926, 14.306], [3.446, 7.19, 13.636], [9.006, 5.583, 14.981], [7.617, 5.352, 16.419], [4.189, 7.296, 15.917], [9.027, 4.46, 12.531], [2.297, 9.602, 13.536], [1.742, 7.483, 15.699], [0.67, 5.215, 16.141], [9.689, 2.984, 19.09]]}, "run_times": ["melt and quench of 2 cells with the learned potential PET-MAD, 64 runs (163 atoms): 2,056 to 5,463 s each on 4 vCPUs (AMD EPYC, Intel Xeon).", "r²SCAN relaxation, 126 runs (163 atoms): 130 to 1,142 s each on 16 vCPUs (AMD EPYC, Intel Xeon).", "HSE06 single point, 4 runs (163 atoms): 418 to 1,018 s each on 16 vCPUs (AMD EPYC, Intel Xeon)."]}